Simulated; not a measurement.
{"formula": "MnCr2Se4", "space_group": "C2/m", "property": "altermagnetism and spin splitting", "method": {"name": "r²SCAN", "program": "dft", "known_error": "Its classing of a given order agreed with a second analysis for all 137 antiferromagnets in our tests, so it is as sure as the calculated order and structure."}, "notes": ["These values belong to the calculated collinear order, which may well not be the real one, and another order would have others.", "In the calculated order, spins are opposed in all of the Cr–Mn pairs at 3.10 Å and in all of the Cr–Cr pairs at 3.49 Å. The real crystal's pattern can be another.", "The remaining notes are on the crystal's structure and ground state.", "A real form can lie above another if it is made at high pressure or temperature. DFT can also misrank two forms, as r²SCAN puts rutile above anatase, and hcp Co above bcc.", "r²SCAN can choose the wrong magnetic order, or give one to a crystal that really has none."], "caution": "The crystal's structure or ground state is in some doubt; see the notes after the results.", "structure": {"cell": {"a": 13.662, "b": 3.695, "c": 6.318, "beta": 117.29}, "sites": [["Mn", "2a", 0, 0, 0], ["Cr", "4i", 0.2552, 0, 0.271], ["Se", "4i", 0.1285, 0, 0.462], ["Se", "4i", 0.3618, 0, 0.0253]], "relaxed_in": "r²SCAN", "starting_structure": "a calculated one from the Materials Project"}, "values": {"is_altermagnet": false, "largest_spin_moment_within_a_sphere_μB": 4.3}, "ground_state": {"method": "r²SCAN", "program": "dft", "energy_above_hull_meV_per_atom": 27, "magnetic_order": "antiferromagnetic"}, "notes_on_the_results": {"notes": ["It isn't an altermagnet, since a translation takes one spin's atoms to the other's, which makes the two spins' bands the same at every k-point. None of the orders that were searched is one.", "The remaining notes are on the crystal's structure and ground state.", "The crystal lies 27 meV per atom above another structure of this formula, one built by analogy with a form of MnCr₂S₄, in space group Fd-3m.", "A non-collinear magnetic order, of which none was calculated, is likely to be lower.", "Against the structure on which the magnetic orders were first compared, the lowest one's relaxation strains the crystal by up to 1.5% and shifts atoms by up to 0.05 Å.", "Without a U, the gap in r²SCAN of a compound with moments on an open d shell can be several times too narrow."]}}